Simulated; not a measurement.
{"formula": "Ba2GaBi5", "space_group": "I4mm", "property": "electric field gradients and quadrupole couplings", "method": {"name": "r²SCAN+rVV10", "program": "dft", "known_error": "In our tests on 74 crystals, 83 quadrupole couplings of various elements lay typically 10% from the measured ones, and within 25% four times in five, though small ones can be far off."}, "notes": ["The gradients are for atoms at rest. Vzz is the tensor's principal value of largest size. A coupling is the size of eQVzz/h, for the isotope's tabulated quadrupole moment Q (Stone, IAEA, INDC(NDS)-0833, 2021, and for Bi arXiv:2503.19488). A site's number counts its element's sites in the structure's order. The gradients are calculated with harder PAW data than usual, which can change the gradients at elements other than Bi by about a tenth.", "Spin–orbit coupling is left out, which can move the gradients at and beside Bi. In our tests it moved some heavy elements' by next to nothing, and Bi's in Bi₂Se₃ by over half."], "caution": "Some of these results are doubtful; see the notes after them.", "values": {"sites": {"Ba": {"Vzz_1e21_V_per_m2": -3.11, "asymmetry": 0.14, "isotope": "137Ba", "quadrupole_coupling_size_MHz": 17.8, "highest_NQR_line_MHz": 8.92}, "Ga": {"Vzz_1e21_V_per_m2": -0.71, "asymmetry": 0.0, "isotope": "69Ga", "quadrupole_coupling_size_MHz": 2.92, "highest_NQR_line_MHz": 1.46}, "Bi1": {"Vzz_1e21_V_per_m2": -35.9, "asymmetry": 0.0, "Vzz_axis": "along c (towards a neighbouring Ga)", "isotope": "209Bi", "quadrupole_coupling_size_MHz": 367, "highest_NQR_line_MHz": 61.1}, "Bi2": {"Vzz_1e21_V_per_m2": -67.4, "asymmetry": 0.97, "isotope": "209Bi", "quadrupole_coupling_size_MHz": 688, "highest_NQR_line_MHz": 105}}}, "structure": {"cell": {"a": 7.235, "c": 10.715}, "sites": [["Ba", "4b", 0, 0.5, 0], ["Ga", "2a", 0, 0, 0.1056], ["Bi", "2a", 0, 0, 0.3913], ["Bi", "8c", 0.2251, 0.2251, 0.7481]], "relaxed_in": "r²SCAN+rVV10", "starting_structure": "a calculated one from the Alexandria database"}, "ground_state": {"method": "r²SCAN+rVV10", "program": "dft", "energy_above_hull_meV_per_atom": 109, "magnetic_order": "none"}, "notes_on_the_results": {"notes": ["By Löwdin's projections, Bi1's p orbital along the axis of Vzz holds 1.13 electrons, and the two across it 0.99 each on average; Bi2's p orbital along the axis of Vzz holds 1.28 electrons, and the two across it 0.99 each on average. These counts move charge from anions to cations, so they compare only between sites with like neighbours, and to about 0.03 electron. In our tests such counts followed large changes of a gradient, but not always those of about 10%.", "At Ba and Ga, a coarser mesh of k-points may change the gradient by up to a quarter, or by 0.04 × 10²¹ V/m² where it is small.", "Where the asymmetry is near 1, Vzz's sign and axis say little.", "The remaining notes are on the crystal's structure and ground state.", "The crystal's relaxation moved far from the starting structure.", "Started from a learned potential's guess instead, DFT relaxes the crystal into another form, with space group I4mm and 33.20 Å³ per atom, which is 16 meV per atom lower, and which the energy above the hull doesn't count."]}, "run_times": {"this_property": ["r²SCAN+rVV10 single point with electric field gradients, 2 runs (8 atoms, 800 eV cutoff): 61 s (9×9×9 k-mesh) and 1.7 min (1,568 k-points) on 16 vCPUs (AMD EPYC).", "r²SCAN+rVV10 single point (8 atoms, 7×7×7 k-mesh): 59 s on 4 vCPUs (AMD EPYC).", "Together these used 47 vCPU-minutes."]}}